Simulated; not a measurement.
{"formula": "TiCoSn", "space_group": "F-43m", "property": "relaxed structure and ground state", "method": {"name": "vdW-DF2", "program": "VASP 6.6.1", "in_general": "The crystal is relaxed with density functional theory in VASP, a plane-wave PAW code, using vdW-DF2, a nonlocal van der Waals functional, with spin. DFT starts from a learned potential's guess (PET-MAD or PET-OMat) where that lies near the starting structure, and from the starting structure too where the guess goes far. A few collinear magnetic orders are tried wherever a moment survives, and the relaxation keeps the starting symmetry unless such an order lowers it. All this is at 0 K, for perfectly ordered crystals, without zero-point energy, spin–orbit coupling or a Hubbard U. VASP gives the energies, forces and stresses, and our own optimiser moves the atoms and the cell, with the stress corrected for the finite cutoff.", "caveats": ["This functional's exchange is a GGA's, which makes a magnetic insulator's gap far too narrow, or closes it. In our test rev-vdW-DF2 gave NiCl₂ 1.0 eV, where HSE06 gave 4.2."]}, "notes": ["This functional's exchange is a GGA's, which makes a magnetic insulator's gap far too narrow, or closes it. In our test rev-vdW-DF2 gave NiCl₂ 1.0 eV, where HSE06 gave 4.2."], "structure": {"cell": {"a": 6.087}, "sites": [["Ti", "4a", 0, 0, 0], ["Co", "4c", 0.25, 0.25, 0.25], ["Sn", "4b", 0.5, 0.5, 0.5]], "relaxed_in": "vdW-DF2", "starting_structure": "a calculated one from the Materials Project", "before_relaxation": {"space_group": "F-43m", "cell": {"a": 5.951}, "sites": [["Ti", "4a", 0, 0, 0], ["Co", "4c", 0.25, 0.25, 0.25], ["Sn", "4b", 0.5, 0.5, 0.5]]}}, "values": {"volume_Å3_per_atom": 18.79, "density_g_per_cm3": 6.64, "formation_energy_eV_per_atom": -0.219, "band_gap_eV": 0.0, "magnetic_order": "ferromagnetic", "net_spin_moment_μB_per_formula_unit": 0.84, "largest_atomic_spin_moment_μB": 0.36}, "notes_on_the_results": {"notes": ["Relaxed TiCoSn: space group F-43m, 3 atoms in the primitive cell, 18.79 Å³ per atom, 6.64 g/cm³", "Neighbours: Ti has 4 Co at 2.64 Å and 6 Sn at 3.04 Å. Co has 4 Ti at 2.64 Å and 4 Sn at 2.64 Å. Sn has 4 Co at 2.64 Å and 6 Ti at 3.04 Å.", "Formation energy: −0.219 eV per atom, from hcp Ti (space group P6_3/mmc), ferromagnetic hcp Co (space group P6_3/mmc) and grey Sn (space group Fd-3m).", "Magnetism: undecided, since the lowest states are too close to rank with confidence. One has opposed spins and no net moment, and the results here are for another, which is ferromagnetic, with a net moment of 0.84 μB per formula unit (μ₀M = 0.173 T). The moments within atomic spheres, whose radii are about 0.4 of each atom's shortest bond and so grow with it, are Ti 0.28, Co 0.36 μB. DFT often gives a metal weak moments that the real one lacks, so these may not be real.", "This is the lowest state found from six collinear starts. On the structure relaxed from parallel spins, rougher runs with fewer k-points give the states these energies in meV per Ti or Co atom, by the share of Co–Co pairs that are opposed: parallel, −7.0; 2/3 at 4.32 Å (no moment on Ti), −2.2; no moments, 0. With each relaxed and with the full k-points, the best other state lies 4.3 meV per Ti or Co atom higher.", "Band gap (vdW-DF2): none, so it is a metal. The density of states at the Fermi level, averaged over about 0.1 eV, is 1.64 per eV per atom. Its spin polarisation is 52%, in favour of the minority spin. It isn't a half-metal: the majority spin has a gap of 0.75 eV, but the Fermi level lies 0.10 eV below it."]}, "run_times": {"this_calculation": ["The learned potential PET-OMat, first guess at the structure, which DFT may not use (3 atoms): 9 s on 4 vCPUs (AMD EPYC).", "VASP, vdW-DF2 single point, 17 runs: from 20 s (3 atoms, 432 k-points, light settings) to 5.4 min (6 atoms, 864 k-points, spin-polarised) on 16 vCPUs, summing to 29 min.", "The learned potential PET-OMat, finite-difference Hessian to precondition DFT's relaxation, 8 runs: from 8 s to 14 s (both of those: 3 atoms) on 4 vCPUs (AMD EPYC), summing to 77 s.", "VASP, vdW-DF2 relaxation, 9 runs: from 1.7 min (3 atoms, 12×12×12 k-mesh, 3 steps) to 20 min (6 atoms, 864 k-points, spin-polarised, 3 steps) on 16 vCPUs, summing to 63 min.", "VASP, vdW-DF2 single point with band energies (3 atoms, 12×12×12 k-mesh, bands at 91 k-points, spin-polarised): 1.8 min on 16 vCPUs (Intel Xeon).", "Together these used 25 vCPU-hours."]}}